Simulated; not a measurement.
{"formula": "Li4GdBiO6", "space_group": "C2", "property": "relaxed structure and formation energy", "method": {"name": "r²SCAN", "program": "dft", "known_error": "On oxides and halides in our tests, it missed measured formation enthalpies by 0.07 eV per atom and volumes by 1% on average. Its competing phases and elements may have used any of our builds. Put on one zero, their energies agreed within 0.13 meV per atom in nine of ten, but about one magnetic run in fifty ended in another state."}, "notes": ["The values with spin–orbit coupling rest on a further run, with no atom moved and the spins started along c. All the others leave it out. In our tests on four compounds of Pb, formation energies lay 0.12 eV per atom below measured enthalpies on average without the coupling, and 0.03 below with it.", "The hull is built from a list of measured and predicted phases of these elements, in the same method. Most of those were relaxed by a learned potential and then loosely by DFT, which in a few left the potential's cell as it was.", "Without spin–orbit coupling, which lowers free atoms of Tl, Pb, Bi and Po, the cohesive energy is too high.", "A label such as Li1 counts that element's sites, in the structure's order.", "Our list of phases has no other structure of this formula, so none was compared.", "The gap in r²SCAN is typically 20 to 30% too narrow, by our tests.", "r²SCAN can choose the wrong magnetic order, or give one to a crystal that really has none."], "caution": "Some of these results are doubtful; see the notes after them.", "values": {"formation_energy_eV_per_atom": -2.09, "energy_above_hull_meV_per_atom": 56, "cohesive_energy_eV_per_atom": 4.56, "band_gap_eV": 2.28, "gap_is_direct": false, "least_direct_gap_eV": 2.42, "density_g_per_cm3": 5.94, "volume_Å3_per_atom": 11.41, "magnetic_order": "ferromagnetic", "kind_of_order_is_decided_in_this_method": false, "net_moment_μB_per_formula_unit": 7.0, "formation_energy_with_spin_orbit_eV_per_atom": -2.053, "band_gap_with_spin_orbit_eV": 2.29, "dimensions_of_bonding": 3, "is_polar": true, "nearest_neighbours_Å": {"Li–O": 2.03, "Bi–O": 2.11, "Gd–O": 2.29}, "neighbours": {"Li1 and Li3": "6 O (4 at 2.03 to 2.27 and 2 at 2.64 to 2.71 Å) [LiO₆ octahedron, uneven bonds, angles 78 to 115°]", "Li2": "6 O (2 at 2.07, 2 at 2.17 and 2 at 2.60 Å) [LiO₆ octahedron, uneven bonds, angles 82 to 94°]", "Li4": "6 O (2 at 2.22, 2 at 2.25 and 2 at 2.34 Å) [LiO₆ octahedron, angles 81 to 96°]", "Gd": "6 O (2 at 2.29, 2 at 2.31 and 2 at 2.32 Å) [GdO₆ octahedron, angles 80 to 96°]", "Bi": "6 O (4 at 2.11 and 2 at 2.13 Å) [BiO₆ octahedron]", "O1": "4 Li (2 at 2.07 to 2.22 and 2 at 2.64 to 2.71 Å), 1 Bi at 2.11 Å and 1 Gd at 2.29 Å", "O2": "4 Li at 2.06 to 2.34 Å, 1 Bi at 2.11 Å and 1 Gd at 2.32 Å", "O3": "4 Li (3 at 2.03 to 2.25 and 1 at 2.60 Å), 1 Bi at 2.13 Å and 1 Gd at 2.31 Å"}, "shortest_distances_of_other_pairs_Å": {"Li–Li": 2.79, "Li–Bi": 2.95, "Li–Gd": 3.17, "Gd–Bi": 3.21}, "lowest_mixture_of_other_formulas": [{"formula": "Li5BiO5", "space_group": "C2/m", "share_of_atoms": 0.458, "formation_energy_eV_per_atom": -1.772, "structure_is_from": "the Materials Project"}, {"formula": "Li3BiO4", "space_group": "P4_2/mnm", "share_of_atoms": 0.333, "formation_energy_eV_per_atom": -1.675, "structure_is_from": "the Materials Project"}, {"formula": "Gd2O3", "space_group": "Ia-3", "share_of_atoms": 0.208, "formation_energy_eV_per_atom": -3.722, "structure_is_from": "the Materials Project"}], "energy_above_that_mixture_meV_per_atom": 56}, "structure": {"cell": {"a": 5.507, "b": 9.858, "c": 5.277, "beta": 107.15}, "sites": [["Li", "2a", 0, 0, 0], ["Li", "2a", 0, 0.3081, 0], ["Li", "2a", 0, 0.5912, 0], ["Li", "2b", 0, 0.1298, 0.5], ["Gd", "2b", 0, 0.7888, 0.5], ["Bi", "2b", 0, 0.4563, 0.5], ["O", "4c", 0.2138, 0.3004, 0.7374], ["O", "4c", 0.2415, 0.4579, 0.2546], ["O", "4c", 0.2262, 0.6098, 0.7404]], "relaxed_in": "r²SCAN", "before_relaxation": {"source": "a calculated one from the Open Quantum Materials Database", "space_group": "C2", "cell": {"a": 5.519, "b": 9.665, "c": 5.286, "beta": 109.33}, "sites": [["Li", "2a", 0, 0, 0], ["Li", "2a", 0, 0.3019, 0], ["Li", "2a", 0, 0.6169, 0], ["Li", "2b", 0, 0.1405, 0.5], ["Gd", "2b", 0, 0.8068, 0.5], ["Bi", "2b", 0, 0.4739, 0.5], ["O", "4c", 0.2293, 0.3161, 0.7479], ["O", "4c", 0.2394, 0.4784, 0.2578], ["O", "4c", 0.2393, 0.6308, 0.7495]]}}, "notes_on_the_results": {"notes": ["DFT reaches this structure both by itself and after a learned potential has taken the relaxation's first steps. No distortion of lower symmetry was looked for, except any that an order of spins or orbitals brings, so the crystal may be unstable against one.", "The lowest orders that were compared lie within 1 meV per magnetic atom of each other, so in this method the crystal would order only below about 10 K, if at all, unless other pairs of spins couple more strongly.", "Through their 6 O, Li1 to Li3 each share edges with 8 Li, 2 Gd and 2 Bi, and corners with 2 Li (Li–O–Li 174 to 176°), 2 Gd and 2 Bi. Through its 6 O, Li4 shares edges with 6 Li, 3 Gd and 3 Bi, and corners with 6 Li (Li–O–Li 174 to 176°). Through its 6 O, Gd shares edges with 9 Li and 3 Bi, and corners with 6 Li. Through its 6 O, Bi shares edges with 9 Li and 3 Gd, and corners with 6 Li.", "The formation energy is relative to bcc Li, ferromagnetic hcp Gd, rhombohedral Bi and O₂ molecules.", "The magnetic order is undecided, since the lowest states are too close to rank with confidence.", "The gap depends on the order: in r²SCAN and on the same k-points, another state, with opposed spins and no net moment, has a gap that is 0.05 eV wider.", "The band gap is indirect, from the zone-boundary point k = (0, 1, 0) to Γ. Both edges of the gap belong to the majority spin. The least direct gap within one spin lies at Γ. Here k is in the reciprocal axes of the conventional cell."]}, "run_times": {"relaxation_and_ground_state": ["The learned potential PET-OMat, first guess at the structure, which DFT may not use (12 atoms): 13 s on 4 vCPUs (AMD EPYC).", "r²SCAN single point, 10 runs (spin-polarised): from 10 s (12 atoms, 45 k-points, light settings) to 29 s (12 atoms, 80 k-points) on 4 vCPUs (Intel Xeon), summing to 2.7 min.", "r²SCAN single point, 4 runs (spin-polarised): from 5 s (24 atoms, 24 k-points, light settings) to 33 s (24 atoms, 144 k-points) on 16 vCPUs, summing to 70 s.", "r²SCAN relaxation (12 atoms, 80 k-points, spin-polarised, 7 steps): 21 s on 16 vCPUs (Intel Xeon).", "r²SCAN relaxation (12 atoms, 40 k-points, spin-polarised, 7 steps): 72 s on 4 vCPUs (Intel Xeon).", "r²SCAN single point with band energies, 2 runs (12 atoms, 288 k-points, spin-polarised): 24 s (bands at 10 k-points) and 27 s (bands at 145 k-points) on 16 vCPUs (Intel Xeon).", "r²SCAN single point with band energies (12 atoms, 45 k-points, bands at 11 k-points, spin-polarised): 18 s on 4 vCPUs (Intel Xeon).", "r²SCAN+SOC single point with band energies (12 atoms, 45 k-points, bands at 11 k-points): 23 s on 16 vCPUs (Intel Xeon).", "Together these used 62 vCPU-minutes."]}}